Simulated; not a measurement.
{"formula": "InP4N7", "space_group": "Pmn2_1", "property": "surface energy and band edges", "of": {"face": "(1 0 0)", "terminations": ["P, with N at 0.19 Å beneath it as cut", "InN, with P at 1.46 Å beneath it as cut"]}, "method": {"name": "r²SCAN on a slab, with HSE06 for the band edges that are marked so", "program": "dft", "known_error": "In our tests on ten faces, ionisation energies were on average 0.4 eV off in HSE06 and 0.8 in r²SCAN, and up to 1.1 and 1.7 too low (MgO), and seven faces' affinities 0.3 and 0.4 eV off on average, and up to 0.9 and 1.2; the surface energy is untested."}, "notes": ["The band edges given are the crystal's own.", "Broken P–N bonds may be left dangling, and a face that rebonds can have a far lower energy and other band edges.", "The surface stress is rough: in our test on one face of a metal, it went from 0.8 to 1.9 N/m with the mesh and the thickness.", "The cut breaks 8.6 In–N (2.81 to 2.83 Å) and 4.3 P–N (1.59 Å) bonds per nm², for the two new faces together.", "The slab's two sides differ, so its energy and stress are their means, and any pair of numbers is in the order of the terminations.", "The slab is bare and stoichiometric. A learned potential (PET-OMat) chose its cut and starting positions, from which r²SCAN relaxed it, with its middle held. A reconstruction may have been missed.", "The remaining notes are on the crystal's structure and ground state.", "The gap in r²SCAN is typically 20 to 30% too narrow, by our tests."], "caution": "Some of these results are doubtful; see the notes after them.", "values": {"mean_surface_energy_J_per_m2": 1.52, "ionisation_energy_eV": [6.53, 4.8], "electron_affinity_eV": [3.29, 1.57], "ionisation_energy_hse06_eV": [6.83, 4.89], "electron_affinity_hse06_eV": [3.06, 1.11], "work_function_eV": [6.38, 4.65], "mean_tensile_surface_stress_averaged_over_directions_N_per_m": 1.3, "outer_atoms_move_out_from_slab_middle_A": [{"P": -0.04}, {"In": 0.52, "N": 0.11}]}, "structure": {"cell": {"a": 12.233, "b": 4.982, "c": 4.672}, "sites": [["In", "2a", 0, 0.1729, 0], ["P", "4b", 0.119, 0.673, 0.4816], ["P", "4b", 0.2477, 0.8212, 0.9547], ["N", "2a", 0, 0.7485, 0.3692], ["N", "4b", 0.1345, 0.7532, 0.8101], ["N", "4b", 0.1511, 0.3699, 0.4084], ["N", "4b", 0.2133, 0.8794, 0.3066]], "relaxed_in": "r²SCAN", "starting_structure": "a calculated one from the Alexandria database", "slab": {"atoms": 48, "thickness_A": 24.5, "surface_cell": {"a": 4.67, "b": 4.98, "gamma": 90.0}}}, "ground_state": {"method": "r²SCAN", "program": "dft", "energy_above_hull_meV_per_atom": 61, "magnetic_order": "none"}, "notes_on_the_results": {"notes": ["Relaxing moves In atoms by up to 2.0 Å, so the values are of a face that has rearranged, and may no longer end as it was cut.", "The slab has no gap, because its faces have states of their own or charge passes between them. Moments or a larger reconstruction could open a gap and lower the energy.", "HSE06 was run on a mesh that is coarse for a slab with no gap, so its band edges are less sure.", "Another cut of this face, which the learned potential puts about as low or lower, wasn't calculated to the end or failed a check."]}, "run_times": {"this_property": ["The learned potential PET-OMat, first guess at the structure, which DFT may not use (24 atoms): 10 s on 4 vCPUs (AMD EPYC).", "The learned potential PET-OMat, screening and relaxations of candidate slabs, 3 runs (at most 128 atoms): from 2.9 min (1 face) to 14 min (13 faces) on 16 vCPUs (AMD EPYC), summing to 21 min.", "r²SCAN relaxation in a fixed cell, 10 runs (cell with vacuum): from 15 s (24 atoms, 16 k-points, 5 steps) to 3.3 min (120 atoms, 24 k-points, 9 steps) on 16 vCPUs (AMD EPYC), summing to 11 min.", "r²SCAN single point, 15 runs: from 11 s (24 atoms, 25 k-points, cell with vacuum) to 2.9 min (120 atoms, 55 k-points, cell with vacuum) on 16 vCPUs, summing to 18 min.", "r²SCAN single point, 4 runs: from 13 s (24 atoms, 50 k-points) to 23 s (72 atoms, 3 k-points, cell with vacuum) on 4 vCPUs (AMD EPYC), summing to 65 s.", "r²SCAN single point with band energies, 2 runs (120 atoms, bands at 18 k-points, cell with vacuum): 1.7 min (10 k-points) and 4.0 min (55 k-points) on 16 vCPUs (AMD EPYC).", "r²SCAN single point with band energies, 2 runs (24 atoms, bands at 1 k-point): 13 s (18 k-points) and 15 s (36 k-points) on 4 vCPUs (AMD EPYC).", "HSE06 single point with band energies (24 atoms, 18 k-points, bands at 7 k-points): 18 s on 16 vCPUs (AMD EPYC).", "HSE06 single point, 2 runs (cell with vacuum): 44 s (24 atoms, 25 k-points) and 51 s (72 atoms, 3 k-points) on 16 vCPUs (AMD EPYC).", "Together these used 15 vCPU-hours.", "These runs were for 4 cuts of its faces together."]}}